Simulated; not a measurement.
{"formula": "Ce3AgSiS7", "space_group": "P6_3", "property": "a calculation that gave no result", "of": {"calculation": "the electrons' response", "settings": {"functional": "hse06"}}, "method": {"name": "the electrons' response in HSE06, for the crystal as relaxed in r²SCAN", "program": "dft"}, "notes": ["The remaining notes are on the crystal's structure and ground state.", "r²SCAN leaves the 4f electron of trivalent Ce at the Fermi level, which can make an insulator a metal. A partly filled 4f shell has several states in r²SCAN, and a calculation can end in one that is up to 0.1 eV per atom above the lowest.", "r²SCAN can choose the wrong magnetic order, or give one to a crystal that really has none."], "caution": "The crystal's structure or ground state is in some doubt; see the notes after the results.", "structure": {"cell": {"a": 10.39, "c": 5.79}, "sites": [["Ag", "2a", 0, 0, 0], ["Ce", "6c", 0.1239, 0.3599, 0.4527], ["Si", "2b", "1/3", "2/3", 0.8638], ["S", "2b", "1/3", "2/3", 0.2274], ["S", "6c", 0.0894, 0.2655, 0.9676], ["S", "6c", 0.117, 0.5913, 0.7221]], "relaxed_in": "r²SCAN", "starting_structure": "a calculated one from the Materials Project"}, "ground_state": {"method": "r²SCAN", "program": "dft", "energy_above_hull_meV_per_atom": 0, "magnetic_order": "antiferromagnetic", "kind_of_order_is_decided_in_this_method": false}, "notes_on_the_results": {"notes": ["It was stopped before it finished.", "The remaining notes are on the crystal's structure and ground state.", "The magnetic order is undecided, since the lowest states are too close to rank with confidence.", "Beside the open 4f shell of trivalent Ce, the gap in r²SCAN usually opens at the 4f levels, and one of this size was typically a third of HSE06's in our tests."]}, "run_times": {"this_calculation": ["HSE06 single point (24 atoms, 36 k-points, spin-polarised): 3.6 h on 16 vCPUs (AMD EPYC).", "HSE06 DFPT permittivity and Born charges with their ground state, with its SCF unconverged (24 atoms, 36 k-points, spin-polarised): 3.3 min on 32 vCPUs (Intel Xeon).", "HSE06 DFPT permittivity and Born charges with their ground state, unfinished (24 atoms, 36 k-points, spin-polarised): 14 h on 32 vCPUs (Intel Xeon).", "Together these used 520 vCPU-hours."]}}